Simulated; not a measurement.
{"material": "amorphous Hf₇₃Sr₁₅Si₁₂ oxide", "family": "amorphous high-κ oxides", "design": {"base": "Hf", "second": "Sr", "second_percent": 15, "third": "Si", "third_percent": 12, "fourth": null, "fourth_percent": 0, "nitrogen": 0}, "nominal_atomic_percent": {"Hf": 25.61, "O": 64.91, "Si": 4.21, "Sr": 5.26}, "method": "One cell of this glass, which learned potentials quenched from the melt and DFT then relaxed. One cell's values scatter about the glass's. Springs kept the hot anions from pairing. So fast a quench leaves more disorder than a real glass has, and the composition may really crystallise or unmix. VASP then calculated the cells in r²SCAN+rVV10 at one k-point, without spin. A cell counts as relaxed if no force is over 0.15 eV/Å. A learned potential proposes how the ions follow a strain or a field, and directions in which it slides are pinned. That can leave one cell's modulus a fifth too high. The moduli are Voigt's averages, an upper bound. Neighbours are counted within 1.32 times the cation's usual distance to its three nearest anions, and their means are over the cations. The mean bond length averages each kind of bond's median. The formation energy is from the elements' crystals and molecules, whose runs had their own cutoff and k-meshes, with no correction. The electrons' responses are plain r²SCAN's. The spectrum is of independent electrons on a finer mesh, with the empty bands raised by HSE06's shift. Tauc's line is fitted where α is 30,000 to 200,000 per cm, and no gap is given where it ends well below the cells' lowest transitions. The index is at 633 nm, from ε∞ in a finite field, with that spectrum's dispersion.", "check_against_measurements": {"summary": "Against measurements on dense films and bulk glasses of oxides and oxynitrides, this method's mean error, and its root-mean-square error in a change, were: density 1% low and 5% (45 cases); Young's modulus 18% low and 21% (29 cases); index 1% high and 3% (34 cases); dielectric constant κ 3% low and 37% (76 cases); Tauc gap 13% low and 23% (31 cases, and 1 with no value). Over amorphous materials of all sorts, they were 1% high and 2% for 50 bond lengths, and 1% high and 13% for 53 coordination numbers. No formation energy or thermal conductivity was compared.", "properties": {"density": {"bar": "met", "least_change_taken_as_resolved": "12%"}, "Young's modulus": {"bar": "missed, with an error in a change of 21% (23% among films), against a bar of 11% and 64% for predicting no change", "least_change_taken_as_resolved": "26%"}, "refractive index": {"bar": "missed, with an error in a change of 4.1% among films, against a bar of 3.5% and 19% for predicting no change", "least_change_taken_as_resolved": "7%"}, "dielectric constant κ": {"bar": "missed, with an error in a change of 37% (45% among films), against a bar of 15% and 90% for predicting no change", "least_change_taken_as_resolved": "57%"}, "Tauc gap": {"bar": "missed, with an error in a change of 23%, against a bar of 9% and 39% for predicting no change", "least_change_taken_as_resolved": "26%"}, "mean bond length": {"bar": "missed, with an error in a change of 2.7% among films, against a bar of 2% and 22% for predicting no change", "least_change_taken_as_resolved": "4%"}, "mean coordination number": {"bar": "missed, with an error in a change of 13% (15% among films), against a bar of 10% and 69% for predicting no change", "least_change_taken_as_resolved": "17%"}}}, "atoms_in_the_cell": {"Hf": 26, "O": 66, "Si": 4, "Sr": 6}, "density_g_per_cm3": 7.754, "youngs_modulus_gpa": 126.317, "mean_coordination": 6.111, "mean_bond_length_angstrom": 2.146, "formation_energy_ev_per_atom": -3.598, "bulk_modulus_gpa": 95.133, "shear_modulus_gpa": 49.392, "failures": [], "structure_from_the_learned_potential": {"cubic_cell_side_angstrom": 11.173, "positions_angstrom": {"Hf": [[5.01, 5.364, 5.855], [7.819, 9.972, 8.089], [0.834, 9.463, 1.633], [1.982, 10.24, 4.59], [4.68, 5.819, 9.483], [5.594, 10.561, 5.786], [8.238, 7.706, 5.585], [3.782, 7.337, 3.495], [9.497, 1.449, 2.432], [8.27, 2.358, 10.15], [11.042, 9.124, 6.852], [6.216, 2.168, 7.33], [7.179, 10.95, 11.111], [9.216, 10.975, 5.221], [1.552, 6.122, 0.575], [1.569, 9.341, 9.58], [0.273, 3.753, 8.936], [4.841, 10.494, 2.597], [1.698, 1.408, 1.883], [10.611, 0.514, 8.867], [0.479, 1.856, 5.514], [2.004, 6.773, 7.03], [3.258, 3.598, 8.018], [3.569, 2.158, 4.523], [6.761, 2.218, 4.222], [7.758, 4.932, 7.394]], "O": [[8.966, 5.68, 5.606], [5.264, 7.815, 9.278], [1.813, 10.891, 0.567], [6.231, 0.12, 3.703], [9.844, 8.907, 5.215], [11.06, 2.227, 1.662], [3.803, 5.781, 7.601], [7.567, 9.541, 1.43], [3.26, 0.489, 3.089], [2.958, 2.519, 0.983], [1.622, 8.734, 5.933], [3.434, 6.312, 10.899], [4.879, 8.52, 2.349], [5.799, 4.416, 7.851], [6.377, 0.13, 7.679], [8.287, 6.619, 0.524], [1.861, 2.574, 9.01], [9.951, 4.719, 7.671], [3.976, 3.991, 9.807], [0.707, 10.955, 3.01], [8.961, 10.635, 3.224], [3.585, 10.001, 9.555], [7.718, 1.14, 5.699], [8.2, 7.911, 3.476], [0.23, 5.784, 2.02], [8.282, 4.041, 0.091], [10.103, 8.813, 1.752], [6.689, 6.495, 6.429], [0.241, 6.425, 5.941], [7.42, 9.312, 9.918], [6.653, 3.677, 5.69], [7.383, 9.599, 5.858], [1.167, 8.044, 0.094], [5.314, 10.824, 0.691], [5.259, 6.046, 3.985], [1.495, 4.809, 7.611], [5.158, 1.385, 5.628], [8.566, 0.345, 9.37], [0.551, 5.122, 10.354], [4.819, 9.324, 7.166], [10.011, 1.52, 4.422], [8.165, 2.854, 2.945], [5.066, 2.83, 3.322], [8.526, 1.039, 0.729], [2.068, 8.711, 3.039], [0.984, 10.529, 8.068], [7.985, 5.8, 9.201], [6.083, 5.48, 10.972], [3.647, 3.747, 5.804], [2.368, 0.871, 5.602], [9.587, 10.678, 7.317], [3.119, 6.535, 5.314], [1.729, 2.624, 3.777], [11.057, 1.974, 7.376], [6.439, 1.563, 10.314], [4.11, 9.715, 4.603], [10.987, 3.897, 5.318], [8.878, 8.19, 7.534], [10.891, 10.112, 10.191], [0.142, 10.913, 5.549], [2.966, 6.002, 2.286], [2.841, 8.026, 8.418], [0.445, 7.915, 8.386], [10.317, 2.286, 9.886], [7.904, 2.989, 8.246], [4.412, 1.981, 8.03]], "Si": [[7.698, 5.457, 10.759], [8.703, 9.144, 2.504], [10.448, 5.146, 6.174], [4.248, 8.862, 8.579]], "Sr": [[6.042, 7.942, 0.414], [1.424, 5.063, 3.943], [3.875, 1.201, 10.285], [4.521, 4.231, 1.333], [9.123, 5.39, 2.476], [9.744, 7.814, 10.1]]}}, "structure_relaxed_by_dft": {"cubic_cell_side_angstrom": 11.07, "positions_angstrom": {"Hf": [[5.049, 5.317, 5.568], [7.665, 9.47, 8.057], [0.861, 9.542, 1.517], [2.361, 10.188, 5.131], [4.483, 6.629, 9.306], [5.733, 10.542, 5.411], [8.159, 7.445, 5.474], [3.615, 7.487, 3.341], [9.474, 1.361, 2.415], [8.155, 2.173, 10.061], [10.917, 8.768, 6.775], [6.036, 1.794, 7.755], [7.16, 10.564, 11.043], [9.225, 10.776, 5.228], [1.58, 6.137, 0.502], [1.721, 8.924, 9.498], [0.342, 3.648, 8.93], [4.284, 10.415, 2.312], [1.6, 1.61, 2.158], [10.588, 0.354, 8.896], [0.498, 1.834, 5.605], [2.126, 6.647, 6.873], [3.451, 3.807, 8.104], [3.587, 2.182, 4.748], [6.639, 2.249, 4.162], [7.608, 4.6, 7.2]], "O": [[8.912, 5.472, 5.539], [5.552, 8.452, 8.346], [2.532, 10.861, 1.199], [5.74, 0.323, 3.516], [9.749, 8.733, 5.115], [10.849, 2.712, 1.972], [4.031, 5.863, 7.428], [7.613, 9.278, 1.455], [2.957, 0.489, 3.552], [2.804, 2.664, 1.103], [1.668, 8.487, 5.913], [3.024, 7.318, 10.393], [4.521, 8.484, 1.856], [5.688, 3.969, 7.621], [6.292, 10.85, 7.507], [8.318, 5.992, 0.506], [2.02, 2.767, 9.229], [9.886, 4.679, 7.702], [3.814, 4.787, 9.832], [0.085, 0.174, 2.181], [8.753, 10.496, 3.284], [3.494, 10.057, 9.289], [7.528, 0.823, 5.391], [8.147, 7.719, 3.427], [0.372, 5.865, 1.983], [7.167, 3.738, 10.943], [10.177, 8.689, 1.971], [6.624, 6.334, 6.401], [0.228, 6.398, 5.945], [7.596, 8.894, 9.925], [6.685, 3.903, 5.327], [7.212, 9.211, 5.792], [0.827, 7.987, 0.111], [5.358, 10.924, 0.719], [5.318, 6.34, 3.802], [1.61, 4.778, 7.623], [5.188, 1.483, 5.789], [8.609, 0.089, 9.401], [0.398, 5.123, 10.291], [4.003, 10.066, 6.593], [9.932, 1.469, 4.466], [8.038, 2.753, 2.872], [4.882, 3.008, 3.411], [8.328, 0.986, 0.748], [2.006, 8.897, 3.116], [0.846, 10.106, 8.003], [7.718, 5.553, 9.014], [5.845, 6.083, 10.775], [3.567, 3.827, 5.863], [2.355, 1.044, 5.978], [9.48, 10.375, 7.269], [3.092, 6.383, 5.072], [1.698, 2.615, 3.953], [11.034, 1.856, 7.516], [6.381, 1.233, 9.776], [4.286, 9.355, 4.301], [11.005, 3.844, 5.402], [8.932, 7.856, 7.429], [0.496, 10.412, 10.453], [0.316, 10.727, 5.379], [3.058, 5.993, 2.012], [3.125, 8.054, 8.015], [0.644, 7.573, 8.328], [10.192, 2.235, 9.901], [7.897, 2.732, 8.093], [4.194, 1.955, 8.264]], "Si": [[7.274, 5.313, 10.543], [8.753, 9.014, 2.581], [10.378, 5.087, 6.201], [4.202, 9.321, 8.023]], "Sr": [[6.471, 7.228, 1.745], [1.487, 4.988, 3.841], [3.604, 1.102, 10.377], [4.605, 4.136, 1.186], [9.402, 4.799, 2.308], [9.712, 7.006, 9.759]]}}, "run_times": ["melt and quench on the learned potential PET-MAD-S 1.6 (with VASP's single points, to correct its pressure), 6 runs (99 to 102 atoms): 7,387 to 12,648 s each on 4 vCPUs (AMD EPYC).", "r²SCAN+rVV10 relaxation in VASP, 6 runs (99 to 102 atoms): 317 to 5,409 s each on 16 vCPUs (AMD EPYC, Intel Xeon).", "r²SCAN response to a field in VASP, 4 runs (99 to 100 atoms): 1,386 to 3,095 s each on 16 vCPUs (AMD EPYC).", "r²SCAN+rVV10 force constants in VASP, 4 runs (99 to 100 atoms): 817 to 1,408 s each on 16 vCPUs (AMD EPYC).", "r²SCAN+rVV10 elastic constants in VASP, 6 runs (99 to 102 atoms): 1,274 to 2,106 s each on 16 vCPUs (AMD EPYC).", "HSE06 levels in VASP, 4 runs (99 to 100 atoms): 171 to 357 s each on 16 vCPUs (AMD EPYC, Intel Xeon).", "r²SCAN optical spectrum in VASP, 4 runs (99 to 100 atoms): 604 to 1,406 s each on 16 vCPUs (AMD EPYC, Intel Xeon)."]}